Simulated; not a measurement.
{"formula": "Bi3SBr7", "space_group": "P3m1", "property": "refractive index and optical absorption", "method": {"name": "r²SCAN with spin–orbit coupling, by independent particles, with the shift that would give HSE06's gap without the coupling, and without excitons, local fields or phonons", "program": "dft", "known_error": "In our tests it missed 15 measured gaps of compounds of Tl, Pb or Bi by 0.4 eV on average, mostly too low, and eight refractive indices were 4% too high."}, "notes": ["Each transition is smeared by 0.1 eV, which limits how well an onset is placed.", "Local fields would lower the index and the absorption most for light polarised perpendicular to its layers. In our tests on four layered semiconductors, that index less the one within the layers was 0.2 to 0.6 too high, so a large birefringence may be half the real one, and a small one many times too small or of the wrong sign.", "The remaining notes are on the crystal's structure and ground state.", "Without spin–orbit coupling, the gap in r²SCAN+rVV10 of a compound of Pb, Bi or Po can be far wider than the real one, as it is in PbTe and Bi₂Te₃.", "With spin–orbit coupling a gap in r²SCAN+rVV10 is usually too narrow, so it needn't be nearer the real one than the gap without."], "values": {"refractive_index_at_long_wavelengths": 2.51, "electronic_permittivity": 6.31, "refractive_index_at_589_nm": 2.87, "refractive_index_at_589_nm_by_polarisation": {"across c": 2.94, "along c": 2.72}, "birefringence_at_long_wavelengths": 0.12, "birefringence_at_589_nm": 0.213, "abbe_number": null, "onset_of_direct_absorption_at_1_per_μm_eV": 2.33, "onset_above_band_gap_eV": 0.14, "onset_of_direct_absorption_at_10_per_μm_eV": 2.59, "direct_absorption_at_589_nm_per_μm": 0, "efficiency_of_an_ideal_solar_cell_0.5_μm_thick_by_direct_absorption_percent": 14.3}, "structure": {"cell": {"a": 8.17, "c": 6.344}, "sites": [["Bi", "3d", 0.1607, 0.8393, 0], ["S", "1a", 0, 0, 0.2295], ["Br", "1b", "1/3", "2/3", 0.7147], ["Br", "3d", 0.5029, 0.4971, 0.2502], ["Br", "3d", 0.8343, 0.1657, 0.7298]], "relaxed_in": "r²SCAN+rVV10", "starting_structure": "a calculated one, made by putting other elements into a structure from the Materials Project or the Crystallography Open Database and relaxing it with the learned potential PET-OMat"}, "ground_state": {"method": "r²SCAN+rVV10", "program": "dft", "energy_above_hull_meV_per_atom": 15, "magnetic_order": "none"}, "notes_on_the_results": {"notes": ["Every transition is moved up by 0.40 eV, which without the coupling would make the least direct gap 3.13 eV, as in HSE06. The coupling narrows r²SCAN's least direct gap by 0.80 eV, to 1.93 eV, which the shift makes 2.33 eV. It narrows r²SCAN's band gap by 0.79 eV, and the same change turns the 2.98 eV in HSE06 into 2.19 eV.", "The polarisations' onsets lie close together: their spread, from where one reaches 1 per μm to where all do, is 0.03 eV.", "Up to 9 eV, the mean ε₂, smoothed by 0.1 eV, has peaks of 7.9 at 3.6 eV, 7.9 at 4.5 eV and 8.3 at 5.8 eV.", "The mean index rises by 0.5221 from 656 to 486 nm, for an Abbe number of 3.6, which doesn't count, since the crystal absorbs at or near those wavelengths.", "Sunlight (AM1.5G) offers 10.8 mA/cm² above the band gap of 2.19 eV, of which a film 500 nm thick on a mirror, with no reflection at its front, absorbs 8.3 by direct transitions. With only the radiative loss of a perfect absorber with that gap, a film's efficiency would be 14.3%.", "Without the coupling, by the same functional and shift, absorption would reach 1 per μm at 3.22 eV, which is 0.24 eV above its band gap of 2.98 eV; the spread between polarisations would be 0.19 eV; the index at 589 nm would be 2.58; the Abbe number would be 10.3; a film's efficiency would be 2.6%."]}, "run_times": {"this_property": ["r²SCAN single point, 2 runs (11 atoms): 10 s (36 k-points) and 26 s (150 k-points) on 4 vCPUs.", "r²SCAN single point with band energies (11 atoms, 36 k-points, bands at 58 k-points): 8 s on 16 vCPUs (AMD EPYC).", "r²SCAN single point with band energies (11 atoms, 36 k-points, bands at 41 k-points): 25 s on 4 vCPUs (AMD EPYC).", "HSE06 single point with band energies (11 atoms, 36 k-points, bands at 4 k-points): 21 s on 16 vCPUs (AMD EPYC).", "r²SCAN+SOC single point with band energies (11 atoms, 36 k-points, with a search for the band edges over many further k-points): 10 s on 16 vCPUs (AMD EPYC).", "r²SCAN+SOC single point with independent-particle optics (11 atoms, 48 k-points, 3,072-point k-mesh for the optics, 228 bands): 12 min on 16 vCPUs (Intel Xeon).", "r²SCAN single point with independent-particle optics (11 atoms, 48 k-points, 3,072-point k-mesh for the optics, 114 bands): 99 s on 16 vCPUs (AMD EPYC).", "r²SCAN single point with independent-particle optics (11 atoms, 60 k-points, 114 bands, k·p interpolation between the k-points): 34 s on 4 vCPUs (AMD EPYC).", "Together these used 3.8 vCPU-hours."]}}